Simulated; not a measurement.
{"guest": "P", "face": "RhAl(110)", "about": "P in place of Al, from the face inwards. That bears on whether it gathers at the face of a growing film of RhAl, or is buried in it. The face was cut from the crystal with a = 2.99 Å, with Al and Rh outermost.", "method": "Plane-wave PAW DFT in VASP 6.6.1, with its usual datasets at 450 eV. rev-vdW-DF2 made the structures, from the proposals of the learned potential PET-MAD. RPBE, BEEF-vdW and r²SCAN+rVV10 are single points on those, with all lengths scaled to each one's own lattice. The face is an ideal one, in a small cell with no other defect, and energies are electronic unless they say otherwise. The slab is Al36Rh36, 10.7 Å thick with its lowest 24 atoms held, in a cell of 0.76 nm² by 24.1 Å. Its k-mesh is 3×3 for structures and 4×4 shifted for energies, which are extrapolated from a Gaussian smearing of 0.2 eV, and have a dipole correction. The slab's runs have no spin, and each state was tested for a magnet from one start in rev-vdW-DF2. Against rev-vdW-DF2's, lengths are +1.1% in RPBE, +0.7% in BEEF-vdW, -0.5% in r²SCAN+rVV10. The guest is counted from PH3 less 3/2 H2, in the gas, and the atom that it replaces from solid Al, which needn't be in equilibrium with this compound.", "search": "One Al atom was replaced in each of 3 of its planes. At each site, PET-MAD relaxed 32 starts up to 1.5 Å off the site, and DFT the lowest one or two that stayed within 2.4 Å of it and left the other atoms on theirs. Any structure in which whole planes of the film had slid was set aside, even if lower, since these values are for the unfaulted film. The guest may be lower between the atoms, on top of the face, or where a neighbour has filled the site, none of which is sought here, and nor is any barrier.", "known_errors": ["Our check against measurements, mostly quoted ones, had only lone atoms in pure metals, with no halogen and only two on a lattice site. It added the interstitials' zero-point energies. For the deepest H's energy against the enthalpy of solution in the bulk, in 14 cases (H), rev-vdW-DF2 was off by a mean 0.11 eV (24% of their mean size), and by 21% in the changes between them, which met our mark. The first figure is 42% in RPBE, 52% in BEEF-vdW and 23% in r²SCAN+rVV10. For the face's state against the deepest, beside the enthalpy of segregation, in 15 cases (C, S, Si and H), rev-vdW-DF2 was off by a mean 0.29 eV (23% of their mean size), and by 56% in the changes between them, which missed our mark. The first figure is 25% in RPBE, 25% in BEEF-vdW and 30% in r²SCAN+rVV10. Those on a lattice site were off by 0.70 eV (50%) and 0.75 eV (79%), against measurements that we had marked beforehand as weak.", "In random samples, the differences between a case's states and tops moved by a mean 0.01 eV (1% of their mean size) and at most 0.10 eV, in 174 cases, with two more k-points each way in rev-vdW-DF2. Lone atoms' formation energies then moved by a mean 0.01 eV (1% of their mean size) and at most 0.14 eV, in 171 cases. The Bader charges' grid wasn't tested.", "Our DFT code, a second code with its own datasets, differed on the energies between states and tops by a mean 0.02 eV (1% of their mean size) and at most 0.14 eV, in 122 cases, and in r²SCAN+rVV10 by a mean 0.02 eV (1% of their mean size) and at most 0.15 eV, in 122 cases. It didn't repeat the formation energies.", "On lattice sites, a larger slab moved those differences in rev-vdW-DF2 by a mean 0.11 eV (13% of their mean size) and at most 0.53 eV, in 18 cases, and the formation energies by a mean 0.09 eV (5% of their mean size) and at most 0.59 eV, in 20 cases.", "Between the atoms, a larger slab moved those differences in rev-vdW-DF2 by a mean 0.08 eV (4% of their mean size) and at most 0.37 eV, in 9 cases, and the formation energies by a mean 0.05 eV (4% of their mean size) and at most 0.20 eV, in 9 cases.", "With three times the starts, on the same potential, 1 of 119 states and 1 of 15 tops were new or over 0.05 eV lower."], "sites": [{"site_under_the_outermost_atoms_Å": 0.0, "the_guest_lies": "in the site", "formation_energy_eV": {"rev-vdW-DF2": 0.32, "RPBE": 0.77, "BEEF-vdW": 0.5, "r²SCAN+rVV10": 0.48, "range": "0.45 eV, 87% of their mean size", "signs": "agree"}, "energy_over_that_at_4.3_Å_eV": {"rev-vdW-DF2": -1.44, "RPBE": -1.48, "BEEF-vdW": -1.49, "r²SCAN+rVV10": -1.67, "range": "0.23 eV, 15% of their mean size", "signs": "agree"}, "in_rev-vdW-DF2": {"move_off_the_site_Å": 0.05, "height_over_the_clean_face's_outermost_atoms_Å": -0.05, "nearest_neighbours_Å": {"Rh": [2.49, 2.49, 2.5, 2.5, 2.63, 2.64], "Al": [3.02, 3.02]}, "bader_charge_e": -0.19, "largest_move_of_a_film_atom_Å": 0.1, "it_and_its_neighbours_Å": "P 0.00 0.00 -0.05; Rh -2.40 0.66 -0.20; Rh 2.40 -0.66 -0.20; Rh 1.46 2.02 -0.20; Rh -1.46 -2.03 -0.20; Rh -0.48 1.38 -2.24; Rh 0.48 -1.39 -2.24; Al -1.00 2.85 -0.01; Al 1.00 -2.85 -0.01"}}, {"site_under_the_outermost_atoms_Å": 2.2, "the_guest_lies": "in the site", "formation_energy_eV": {"rev-vdW-DF2": 1.17, "RPBE": 1.71, "BEEF-vdW": 1.46, "r²SCAN+rVV10": 1.5, "range": "0.54 eV, 37% of their mean size", "signs": "agree"}, "energy_over_that_at_4.3_Å_eV": {"rev-vdW-DF2": -0.58, "RPBE": -0.53, "BEEF-vdW": -0.53, "r²SCAN+rVV10": -0.65, "range": "0.12 eV, 21% of their mean size", "signs": "agree"}, "in_rev-vdW-DF2": {"move_off_the_site_Å": 0.07, "height_over_the_clean_face's_outermost_atoms_Å": -2.12, "nearest_neighbours_Å": {"Rh": [2.34, 2.34, 2.52, 2.52, 2.53, 2.53, 2.62, 2.62]}, "bader_charge_e": 0.02, "largest_move_of_a_film_atom_Å": 0.15, "it_and_its_neighbours_Å": "P 0.00 0.00 -2.12; Rh -0.48 1.36 -0.27; Rh 0.48 -1.36 -0.27; Rh 2.42 -0.68 -2.28; Rh -2.42 0.68 -2.28; Rh -1.46 -2.06 -2.28; Rh 1.46 2.06 -2.28; Rh 0.48 -1.37 -4.30; Rh -0.48 1.38 -4.30"}}, {"site_under_the_outermost_atoms_Å": 4.3, "the_guest_lies": "in the site", "formation_energy_eV": {"rev-vdW-DF2": 1.76, "RPBE": 2.24, "BEEF-vdW": 2.0, "r²SCAN+rVV10": 2.14, "range": "0.48 eV, 24% of their mean size", "signs": "agree"}, "in_rev-vdW-DF2": {"move_off_the_site_Å": 0.01, "height_over_the_clean_face's_outermost_atoms_Å": -4.31, "nearest_neighbours_Å": {"Rh": [2.43, 2.43, 2.53, 2.53, 2.53, 2.53, 2.53, 2.53]}, "bader_charge_e": -0.03, "largest_move_of_a_film_atom_Å": 0.11, "it_and_its_neighbours_Å": "P 0.00 0.00 -4.31; Rh 0.48 -1.36 -2.35; Rh -0.48 1.36 -2.35; Rh 0.48 -1.37 -6.37; Rh -0.48 1.37 -6.37; Rh -2.43 0.68 -4.35; Rh 2.43 -0.68 -4.35; Rh 1.46 2.06 -4.35; Rh -1.46 -2.06 -4.35"}}], "run_times": ["rev-vdW-DF2 single points on a crystal at several volumes in VASP, 2 runs (1 to 2 atoms): 364 to 419 s each on 16 vCPUs (AMD EPYC).", "RPBE single points on a crystal at several volumes in VASP, 2 runs (1 to 2 atoms): 19 to 27 s each on 16 vCPUs (AMD EPYC).", "BEEF-vdW single points on a crystal at several volumes in VASP, 2 runs (1 to 2 atoms): 347 to 402 s each on 16 vCPUs (AMD EPYC).", "r²SCAN+rVV10 single points on a crystal at several volumes in VASP, 2 runs (1 to 2 atoms): 100 to 111 s each on 16 vCPUs (AMD EPYC).", "a search with the learned potential PET-MAD, 4 runs (72 atoms): 39 to 58 s each on 16 vCPUs (AMD EPYC, Intel Xeon).", "rev-vdW-DF2 relaxation of a slab in VASP, with the learned potential PET-MAD choosing the steps, 5 runs (72 atoms): 726 to 1,484 s each on 16 vCPUs (AMD EPYC, Intel Xeon).", "rev-vdW-DF2 single point on a slab in VASP, with Bader's charges by critic2, 4 runs (72 atoms): 408 to 617 s each on 16 vCPUs (AMD EPYC, Intel Xeon).", "RPBE, BEEF-vdW and r²SCAN+rVV10 single points on a slab in VASP, 4 runs (72 atoms): 2,772 to 3,312 s each on 16 vCPUs (AMD EPYC).", "rev-vdW-DF2 test for spin in VASP, 4 runs (72 atoms): 2,310 to 9,857 s each on 16 vCPUs (AMD EPYC, Intel Xeon).", "rev-vdW-DF2 relaxation of a molecule, and its single points in four functionals, in VASP, 2 runs (2 to 4 atoms): 132 to 197 s each on 16 vCPUs (AMD EPYC)."]}